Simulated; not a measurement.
{"formula": "Ag2ScInO4", "space_group": "P-3m1", "property": "elastic stiffness", "method": {"name": "r²SCAN, from the stresses under strains of about 1% with the atoms relaxed, at 0 K", "program": "dft", "known_error": "In our tests of r²SCAN on semiconductors and insulators without moments, the bulk modulus was typically 6% from the measured one (167 crystals), and the shear modulus 4%, mostly too high (57)."}, "notes": ["The constants are the independent ones, in Voigt's notation, with x along a and y in the plane of a and b.", "The first three moduli are a polycrystal's, as Hill's means of Reuss's and Voigt's bounds, and they give the sound speeds and the Debye temperature. The hydrostatic bulk modulus is a single crystal's, in the limit of zero pressure. The minimum conductivity is Cahill's estimate of what vibrations alone would carry in the same solid fully disordered, at high temperature, and isn't the crystal's.", "An elastically stable crystal can still have unstable vibrations.", "The remaining notes are on the crystal's structure and ground state.", "r²SCAN puts Cu's and Ag's filled d levels too high, so such a compound's gap is typically 0.8 to 1.5 eV too narrow, and can close."], "caution": "Some of these results are doubtful; see the notes after them.", "values": {"bulk_modulus_GPa": 132, "shear_modulus_GPa": 35.2, "young_modulus_GPa": 97.0, "poisson_ratio": 0.38, "elastically_stable": true, "elastic_constants_GPa": {"C11": 198, "C12": 72.6, "C13": 86.1, "C33": 340, "C44": 10.2, "C14": -0.1}, "density_g_per_cm3": 6.4, "hydrostatic_bulk_modulus_GPa": 127, "bulk_modulus_bounds_GPa": [127, 136], "shear_modulus_bounds_GPa": [21.0, 49.4], "universal_anisotropy_index": 6.8, "bulk_over_shear_modulus": 3.74, "young_moduli_along_x_y_z_GPa": [162, 162, 285], "linear_compressibilities_along_x_y_z_per_TPa": [3.29, 3.29, 1.28], "longitudinal_sound_speed_km_per_s": 5.29, "transverse_sound_speed_km_per_s": 2.35, "mean_sound_speed_km_per_s": 2.65, "debye_temperature_K": 325, "minimum_lattice_thermal_conductivity_W_per_m_K": 0.94}, "structure": {"cell": {"a": 3.243, "c": 12.524}, "sites": [["Ag", "2d", "1/3", "2/3", 0.246], ["Sc", "1a", 0, 0, 0], ["In", "1b", 0, 0, 0.5], ["O", "2d", "1/3", "2/3", 0.0805], ["O", "2d", "1/3", "2/3", 0.4126]], "relaxed_in": "r²SCAN", "starting_structure": "a calculated one from the Open Quantum Materials Database"}, "ground_state": {"method": "r²SCAN", "program": "dft", "energy_above_hull_meV_per_atom": 3, "magnetic_order": "none"}, "notes_on_the_results": {"notes": ["The crystal is so anisotropic that its polycrystal's shear modulus, and what follows from that, is only a rough guide."]}, "run_times": {"this_property": ["r²SCAN relaxation in a fixed cell for the elastic constants, 4 runs (8 atoms, 225 k-points): from 10 s (3 steps) to 12 s (4 steps) on 16 vCPUs (AMD EPYC), summing to 43 s.", "r²SCAN relaxation in a fixed cell for the elastic constants (8 atoms, 225 k-points, 1 step): 9 s on 4 vCPUs (AMD EPYC).", "Together these used 12 vCPU-minutes."]}}